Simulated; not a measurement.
{"formula": "V2Co3Zn2", "space_group": "R-3m", "property": "magnetic moments under pressure", "method": {"name": "r²SCAN, from cells of slightly less and more volume with the shape and atoms relaxed, at 0 K", "program": "dft", "known_error": "In our tests of r²SCAN on three strongly magnetic metals, the net moment's fall with pressure was within 12% of the measured one in two of them, but three times too small in YFe₂, and in 29 crystals whose d ln m/d ln V was 1 or more, another meta-GGA found no magnetic order in half, and typically differed by a factor of two in the rest."}, "notes": ["The remaining notes are on the crystal's structure and ground state.", "r²SCAN puts the magnetic metals Cr, Fe and Co too low in energy beside many of their compounds, so one that has been made can seem unstable, most of all where that element is among its competing phases.", "r²SCAN can give a metal moments that are too large, or that the real one lacks, and can choose the wrong order."], "values": {"log_moment_slope_with_log_volume": 0.74, "hydrostatic_bulk_modulus_GPa": 164}, "structure": {"cell": {"a": 4.015, "c": 18.821}, "sites": [["V", "6c", 0, 0, 0.385], ["Co", "3a", 0, 0, 0], ["Co", "6c", 0, 0, 0.2636], ["Zn", "6c", 0, 0, 0.1325]], "relaxed_in": "r²SCAN", "starting_structure": "a calculated one from the Alexandria database"}, "ground_state": {"method": "r²SCAN", "program": "dft", "energy_above_hull_meV_per_atom": 106, "magnetic_order": "antiferromagnetic"}, "notes_on_the_results": {"notes": ["With 2% less and more volume (steps of 0.02 in ln V), and the shape and atoms relaxed, in the same magnetic order, the pressure changes by +3.46 and −3.12 GPa, which is a bulk modulus of 164 GPa. Each 1% of volume changes a by 0.31% and c by 0.37%.", "The integral of the spin density's size, which is 0.29 μB per atom, changes by −1.65% when squeezed and by +1.32% when stretched, so d ln m/d ln V is 0.74."]}, "run_times": {"this_property": ["r²SCAN relaxation in a fixed cell, 5 runs (14 atoms, 675 k-points, spin-polarised, 4 steps): 18 to 59 s each on 16 vCPUs, summing to 3.0 min."]}}